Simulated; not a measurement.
{"formula": "Na6MnBr6Cl2", "space_group": "Fm-3m", "property": "Bader charges", "method": {"name": "r²SCAN+U+rVV10 (U = 1.7 eV on Mn), with Bader's analysis of the density", "program": "our DFT code", "known_error": "In our tests on over 100 crystals, our DFT code's and VASP's mean charges of an element differed by 0.01 e in the median, and by about 0.3 e at most, in perchlorates, where our DFT code's match a calculation with all the electrons."}, "notes": ["A Bader charge is not an oxidation state: in a salt it's usually smaller, and in an alloy it also counts how the atoms share the space.", "Our own script averages the atoms' charges, and gives any maximum of the density on a bond between two like atoms of a non-metal or metalloid to those atoms.", "The remaining notes are on the crystal's structure and ground state.", "In our tests on five chlorides and bromides, the gap in r²SCAN with a U was up to 1.5 eV too narrow.", "r²SCAN+U+rVV10 can choose the wrong magnetic order, or give one to a crystal that really has none."], "values": {"mean_charges_e": {"Na": 0.87, "Mn": 1.36, "Br": -0.8, "Cl": -0.89}, "mean_basin_volumes_Å3": {"Na": 9.3, "Mn": 12.4, "Br": 39.8, "Cl": 36.4}}, "structure": {"cell": {"a": 11.532}, "sites": [["Na", "24d", 0, 0.25, 0.25], ["Mn", "4a", 0, 0, 0], ["Br", "24e", 0.2358, 0, 0], ["Cl", "8c", 0.25, 0.25, 0.25]], "relaxed_in": "r²SCAN+U+rVV10 (U = 1.7 eV on Mn)", "starting_structure": "a calculated one, made by putting other elements into a structure from the Materials Project or the Crystallography Open Database and relaxing it with the learned potential PET-OMat"}, "ground_state": {"method": "r²SCAN+U+rVV10", "program": "our DFT code", "energy_above_hull_meV_per_atom": 9, "magnetic_order": "antiferromagnetic"}, "notes_on_the_results": {"notes": ["The remaining notes are on the crystal's structure and ground state.", "The spins lie 8.2 Å or more apart and hardly couple, so they would be paramagnetic at all but the lowest temperatures."]}, "run_times": {"this_property": ["Our DFT code, r²SCAN+U+rVV10 single point with Bader charges (30 atoms, 64 k-points, spin-polarised): 64 s on 16 vCPUs (Intel Xeon)."]}}